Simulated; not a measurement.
{"formula": "La2Ir2In3", "space_group": "C2/m", "property": "electric field gradients and quadrupole couplings", "method": {"name": "r²SCAN", "program": "dft", "known_error": "These runs use's own PAW data, which differ from the ground state's."}, "notes": ["The gradients are for atoms at rest. Vzz is the tensor's principal value of largest size. A coupling is the size of eQVzz/h, for the isotope's tabulated quadrupole moment Q (Stone, IAEA, INDC(NDS)-0833, 2021). A site's number counts its element's sites in the structure's order.", "Spin–orbit coupling is left out, which can move the gradients at and beside Ir and In. In our tests it moved some heavy elements' by next to nothing, and Bi's in Bi₂Se₃ by over half.", "At La, In1 and In2, a coarser mesh of k-points may change the gradient by up to a quarter, or by 0.04 × 10²¹ V/m² where it is small."], "values": {"sites": {"La": {"Vzz_1e21_V_per_m2": -12.8, "asymmetry": 0.45, "isotope": "139La", "quadrupole_coupling_size_MHz": 63.5, "highest_NQR_line_MHz": 13.3}, "Ir": {"Vzz_1e21_V_per_m2": 19.2, "asymmetry": 0.01, "Vzz_axis": "at 80° to its shortest bond (to In)", "isotope": "191Ir", "quadrupole_coupling_size_MHz": 380, "highest_NQR_line_MHz": 190}, "In1": {"Vzz_1e21_V_per_m2": 21.4, "asymmetry": 0.6, "isotope": "115In", "quadrupole_coupling_size_MHz": 399, "highest_NQR_line_MHz": 64.5}, "In2": {"Vzz_1e21_V_per_m2": -9.07, "asymmetry": 0.41, "isotope": "115In", "quadrupole_coupling_size_MHz": 169, "highest_NQR_line_MHz": 27.9}}}, "structure": {"cell": {"a": 10.581, "b": 4.431, "c": 7.65, "beta": 113.49}, "sites": [["La", "4i", 0.3535, 0, 0.217], ["Ir", "4i", 0.3575, 0, 0.8026], ["In", "2a", 0, 0, 0], ["In", "4i", 0.1352, 0, 0.444]], "relaxed_in": "r²SCAN", "starting_structure": "a calculated one from the Alexandria database"}, "ground_state": {"method": "r²SCAN", "program": "dft", "energy_above_hull_meV_per_atom": 52, "magnetic_order": "none"}, "notes_on_the_results": {"notes": ["By Löwdin's projections in the DFT code, Ir's d orbitals hold 8.14 electrons, and dxy + dx²−y² − (dxz + dyz)/2 − dz² is −0.10, with z along the axis of Vzz. These counts move charge from anions to cations, so they compare only between sites with like neighbours, and to about 0.03 electron. A positive imbalance makes Vzz more positive, but uneven p orbitals, which aren't counted, often outweigh it.", "The gradient at Ir is less sure than the known error says."]}, "run_times": {"this_property": ["r²SCAN single point with electric field gradients (7 atoms, 2,673 k-points): 88 s on 16 vCPUs (Intel Xeon).", "r²SCAN single point with electric field gradients on a coarser k-mesh as a check (7 atoms, 1,200 k-points): 2.6 min on 4 vCPUs (Intel Xeon).", "r²SCAN single point (7 atoms, 525 k-points): 33 s on 4 vCPUs (AMD EPYC).", "Together these used 36 vCPU-minutes."]}}